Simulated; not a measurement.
{"series": "on β-Si₃N₄(0001) with 6.0 NH₂ and 6.0 NH per nm²: first a precursor of Si binds at N–H and loses NMe₂ as HNMe₂; and in this step NH₃ replaces the grafted group's NMe₂ with NH₂, releasing HNMe₂", "what_changes": "the rest of the precursor", "about": "These values are gathered from the members' own records, and the series may have further members that aren't given here. A pair of members is compared in the methods that have both. The methods disagree on it if two put it in opposite orders, each by more than any stated margin, and it's otherwise too close to tell if one is within that margin. Signs are counted likewise. A percentage is null where the mean size is within the margin. Agreement between methods doesn't show that they're right.", "quantities": [{"quantity": "the barrier from the lowest earlier minimum on the surface to the saddle, in eV", "methods_and_checks": ["Plane-wave PAW DFT on slabs in VASP 6.6.1, with no zero-point terms. A learned potential proposed the structures, r²SCAN+rVV10 converged them, and any other method is a single point on those. This sort of step missed our check against measurements. Against 4 measured apparent activation energies, of silanes with silica's OH and of water with Al–CH₃, with zero-point terms added, r²SCAN+rVV10 was off by 0.27 eV on average (31% of their mean size), and too low in 2. On the same structures the error was 0.26 eV (30%) in HSE06-D3(BJ), 0.28 eV (33%) in rev-vdW-DF2, 0.48 eV (56%) in RPBE. Of 5 differences over 0.3 eV between those cases, r²SCAN+rVV10 had the right sign in 3, and was off by 0.45 eV (55%) on average. One reference was measured in supercritical CO₂, and one is our slope through two measured rates. No barrier of a metal precursor, or on a nitride, was checked. As a rough test of energies, one molecule's ligand exchanges in r²SCAN+rVV10 released this share of a whole cycle's measured heat, which includes the film's condensation: 72% for Al₂O₃. These checks, and any counts of repeated searches, are from calculations in our DFT code, another code. On our DFT code's structures for 81 cases, VASP's barriers and energies differed from that code's by a mean 0.016 eV in r²SCAN+rVV10 (1.4% of their mean size), by 0.009 eV or less in HSE06-D3(BJ) and RPBE (under 1%), and by 0.031 eV in rev-vdW-DF2 (3%). In the 38 quickest of 64 cases that were repeated whole, r²SCAN+rVV10's values differed by a median 0.013 eV (1%). But three of those searches ended with another path or site, and had values up to fourfold, or 1.5 eV, apart. RPBE has no dispersion term, so can put a state that dispersion binds, as it does a large adsorbed molecule, far too high. The methods' agreement is therefore also counted without it. A value “on a cluster” is a hybrid's on the slab, corrected to the named method on a cluster that is cut from it, and so isn't independent of that hybrid's."], "members": [{"member": "SiH₂(NMe₂)₂", "r²SCAN+rVV10": 1.4, "CCSD(T) on a cluster": 1.58, "HSE06-D3(BJ)": 1.46, "rev-vdW-DF2": 1.35, "RPBE": 1.61, "ωB97M-V on a cluster": 1.55}, {"member": "SiMe(NMe₂)₃", "r²SCAN+rVV10": 1.67, "CCSD(T) on a cluster": 1.8, "HSE06-D3(BJ)": 1.72, "rev-vdW-DF2": 1.61, "RPBE": 1.74, "ωB97M-V on a cluster": 1.81}], "agreement": {"margin": 0.03, "all methods but CCSD(T) on a cluster and RPBE and ωB97M-V on a cluster": {"on_each_member's_sign": {"agree": 2, "disagree": 0}, "on_each_pair's_order": {"agree": 1, "disagree": 0}}, "all methods": {"on_each_member's_sign": {"agree": 2, "disagree": 0}, "on_each_pair's_order": {"agree": 1, "disagree": 0}}, "HSE06-D3(BJ) against r²SCAN+rVV10": {"on_each_member's_sign": {"agree": 2, "disagree": 0}, "on_each_pair's_order": {"agree": 1, "disagree": 0}, "mean_difference": 0.055, "mean_absolute_difference_as_percent_of_the_mean_size": 3.6, "mean_absolute_difference_in_changes_between_members_as_percent_of_their_mean_size": 3.7}, "rev-vdW-DF2 against r²SCAN+rVV10": {"on_each_member's_sign": {"agree": 2, "disagree": 0}, "on_each_pair's_order": {"agree": 1, "disagree": 0}, "mean_difference": -0.055, "mean_absolute_difference_as_percent_of_the_mean_size": 3.6, "mean_absolute_difference_in_changes_between_members_as_percent_of_their_mean_size": 3.7}, "CCSD(T) on a cluster against r²SCAN+rVV10": {"on_each_member's_sign": {"agree": 2, "disagree": 0}, "on_each_pair's_order": {"agree": 1, "disagree": 0}, "mean_difference": 0.155, "mean_absolute_difference_as_percent_of_the_mean_size": 10.1, "mean_absolute_difference_in_changes_between_members_as_percent_of_their_mean_size": 18.5}, "RPBE against r²SCAN+rVV10": {"on_each_member's_sign": {"agree": 2, "disagree": 0}, "on_each_pair's_order": {"agree": 1, "disagree": 0}, "mean_difference": 0.14, "mean_absolute_difference_as_percent_of_the_mean_size": 9.1, "mean_absolute_difference_in_changes_between_members_as_percent_of_their_mean_size": 51.9}, "ωB97M-V on a cluster against r²SCAN+rVV10": {"on_each_member's_sign": {"agree": 2, "disagree": 0}, "on_each_pair's_order": {"agree": 1, "disagree": 0}, "mean_difference": 0.145, "mean_absolute_difference_as_percent_of_the_mean_size": 9.4, "mean_absolute_difference_in_changes_between_members_as_percent_of_their_mean_size": 3.7}}}, {"quantity": "the largest rise on the whole way from the reactants to the products, any desorption included, in eV", "methods_and_checks": ["Plane-wave PAW DFT on slabs in VASP 6.6.1, with no zero-point terms. A learned potential proposed the structures, r²SCAN+rVV10 converged them, and any other method is a single point on those. This sort of step missed our check against measurements. Against 4 measured apparent activation energies, of silanes with silica's OH and of water with Al–CH₃, with zero-point terms added, r²SCAN+rVV10 was off by 0.27 eV on average (31% of their mean size), and too low in 2. On the same structures the error was 0.26 eV (30%) in HSE06-D3(BJ), 0.28 eV (33%) in rev-vdW-DF2, 0.48 eV (56%) in RPBE. Of 5 differences over 0.3 eV between those cases, r²SCAN+rVV10 had the right sign in 3, and was off by 0.45 eV (55%) on average. One reference was measured in supercritical CO₂, and one is our slope through two measured rates. No barrier of a metal precursor, or on a nitride, was checked. As a rough test of energies, one molecule's ligand exchanges in r²SCAN+rVV10 released this share of a whole cycle's measured heat, which includes the film's condensation: 72% for Al₂O₃. These checks, and any counts of repeated searches, are from calculations in our DFT code, another code. On our DFT code's structures for 81 cases, VASP's barriers and energies differed from that code's by a mean 0.016 eV in r²SCAN+rVV10 (1.4% of their mean size), by 0.009 eV or less in HSE06-D3(BJ) and RPBE (under 1%), and by 0.031 eV in rev-vdW-DF2 (3%). In the 38 quickest of 64 cases that were repeated whole, r²SCAN+rVV10's values differed by a median 0.013 eV (1%). But three of those searches ended with another path or site, and had values up to fourfold, or 1.5 eV, apart. RPBE has no dispersion term, so can put a state that dispersion binds, as it does a large adsorbed molecule, far too high. The methods' agreement is therefore also counted without it. A value “on a cluster” is a hybrid's on the slab, corrected to the named method on a cluster that is cut from it, and so isn't independent of that hybrid's."], "members": [{"member": "SiH₂(NMe₂)₂", "r²SCAN+rVV10": 1.4, "CCSD(T) on a cluster": 1.58, "HSE06-D3(BJ)": 1.46, "rev-vdW-DF2": 1.35, "RPBE": 1.61, "ωB97M-V on a cluster": 1.55}, {"member": "SiMe(NMe₂)₃", "r²SCAN+rVV10": 1.67, "CCSD(T) on a cluster": 1.8, "HSE06-D3(BJ)": 1.72, "rev-vdW-DF2": 1.61, "RPBE": 1.74, "ωB97M-V on a cluster": 1.81}], "agreement": {"margin": 0.03, "all methods but CCSD(T) on a cluster and RPBE and ωB97M-V on a cluster": {"on_each_member's_sign": {"agree": 2, "disagree": 0}, "on_each_pair's_order": {"agree": 1, "disagree": 0}}, "all methods": {"on_each_member's_sign": {"agree": 2, "disagree": 0}, "on_each_pair's_order": {"agree": 1, "disagree": 0}}, "HSE06-D3(BJ) against r²SCAN+rVV10": {"on_each_member's_sign": {"agree": 2, "disagree": 0}, "on_each_pair's_order": {"agree": 1, "disagree": 0}, "mean_difference": 0.055, "mean_absolute_difference_as_percent_of_the_mean_size": 3.6, "mean_absolute_difference_in_changes_between_members_as_percent_of_their_mean_size": 3.7}, "rev-vdW-DF2 against r²SCAN+rVV10": {"on_each_member's_sign": {"agree": 2, "disagree": 0}, "on_each_pair's_order": {"agree": 1, "disagree": 0}, "mean_difference": -0.055, "mean_absolute_difference_as_percent_of_the_mean_size": 3.6, "mean_absolute_difference_in_changes_between_members_as_percent_of_their_mean_size": 3.7}, "CCSD(T) on a cluster against r²SCAN+rVV10": {"on_each_member's_sign": {"agree": 2, "disagree": 0}, "on_each_pair's_order": {"agree": 1, "disagree": 0}, "mean_difference": 0.155, "mean_absolute_difference_as_percent_of_the_mean_size": 10.1, "mean_absolute_difference_in_changes_between_members_as_percent_of_their_mean_size": 18.5}, "RPBE against r²SCAN+rVV10": {"on_each_member's_sign": {"agree": 2, "disagree": 0}, "on_each_pair's_order": {"agree": 1, "disagree": 0}, "mean_difference": 0.14, "mean_absolute_difference_as_percent_of_the_mean_size": 9.1, "mean_absolute_difference_in_changes_between_members_as_percent_of_their_mean_size": 51.9}, "ωB97M-V on a cluster against r²SCAN+rVV10": {"on_each_member's_sign": {"agree": 2, "disagree": 0}, "on_each_pair's_order": {"agree": 1, "disagree": 0}, "mean_difference": 0.145, "mean_absolute_difference_as_percent_of_the_mean_size": 9.4, "mean_absolute_difference_in_changes_between_members_as_percent_of_their_mean_size": 3.7}}}, {"quantity": "the saddle's energy from the gas, in eV", "methods_and_checks": ["Plane-wave PAW DFT on slabs in VASP 6.6.1, with no zero-point terms. A learned potential proposed the structures, r²SCAN+rVV10 converged them, and any other method is a single point on those. This sort of step missed our check against measurements. Against 4 measured apparent activation energies, of silanes with silica's OH and of water with Al–CH₃, with zero-point terms added, r²SCAN+rVV10 was off by 0.27 eV on average (31% of their mean size), and too low in 2. On the same structures the error was 0.26 eV (30%) in HSE06-D3(BJ), 0.28 eV (33%) in rev-vdW-DF2, 0.48 eV (56%) in RPBE. Of 5 differences over 0.3 eV between those cases, r²SCAN+rVV10 had the right sign in 3, and was off by 0.45 eV (55%) on average. One reference was measured in supercritical CO₂, and one is our slope through two measured rates. No barrier of a metal precursor, or on a nitride, was checked. As a rough test of energies, one molecule's ligand exchanges in r²SCAN+rVV10 released this share of a whole cycle's measured heat, which includes the film's condensation: 72% for Al₂O₃. These checks, and any counts of repeated searches, are from calculations in our DFT code, another code. On our DFT code's structures for 81 cases, VASP's barriers and energies differed from that code's by a mean 0.016 eV in r²SCAN+rVV10 (1.4% of their mean size), by 0.009 eV or less in HSE06-D3(BJ) and RPBE (under 1%), and by 0.031 eV in rev-vdW-DF2 (3%). In the 38 quickest of 64 cases that were repeated whole, r²SCAN+rVV10's values differed by a median 0.013 eV (1%). But three of those searches ended with another path or site, and had values up to fourfold, or 1.5 eV, apart. RPBE has no dispersion term, so can put a state that dispersion binds, as it does a large adsorbed molecule, far too high. The methods' agreement is therefore also counted without it. A value “on a cluster” is a hybrid's on the slab, corrected to the named method on a cluster that is cut from it, and so isn't independent of that hybrid's."], "members": [{"member": "SiH₂(NMe₂)₂", "r²SCAN+rVV10": 1.13, "CCSD(T) on a cluster": 1.31, "HSE06-D3(BJ)": 1.17, "rev-vdW-DF2": 1.08, "RPBE": 1.55, "ωB97M-V on a cluster": 1.28}, {"member": "SiMe(NMe₂)₃", "r²SCAN+rVV10": 1.23, "CCSD(T) on a cluster": 1.41, "HSE06-D3(BJ)": 1.33, "rev-vdW-DF2": 1.2, "RPBE": 1.72, "ωB97M-V on a cluster": 1.42}], "agreement": {"margin": 0.03, "all methods but CCSD(T) on a cluster and RPBE and ωB97M-V on a cluster": {"on_each_member's_sign": {"agree": 2, "disagree": 0}, "on_each_pair's_order": {"agree": 1, "disagree": 0}}, "all methods": {"on_each_member's_sign": {"agree": 2, "disagree": 0}, "on_each_pair's_order": {"agree": 1, "disagree": 0}}, "HSE06-D3(BJ) against r²SCAN+rVV10": {"on_each_member's_sign": {"agree": 2, "disagree": 0}, "on_each_pair's_order": {"agree": 1, "disagree": 0}, "mean_difference": 0.07, "mean_absolute_difference_as_percent_of_the_mean_size": 5.9, "mean_absolute_difference_in_changes_between_members_as_percent_of_their_mean_size": 60.0}, "rev-vdW-DF2 against r²SCAN+rVV10": {"on_each_member's_sign": {"agree": 2, "disagree": 0}, "on_each_pair's_order": {"agree": 1, "disagree": 0}, "mean_difference": -0.04, "mean_absolute_difference_as_percent_of_the_mean_size": 3.4, "mean_absolute_difference_in_changes_between_members_as_percent_of_their_mean_size": 20.0}, "CCSD(T) on a cluster against r²SCAN+rVV10": {"on_each_member's_sign": {"agree": 2, "disagree": 0}, "on_each_pair's_order": {"agree": 1, "disagree": 0}, "mean_difference": 0.18, "mean_absolute_difference_as_percent_of_the_mean_size": 15.3, "mean_absolute_difference_in_changes_between_members_as_percent_of_their_mean_size": 0.0}, "RPBE against r²SCAN+rVV10": {"on_each_member's_sign": {"agree": 2, "disagree": 0}, "on_each_pair's_order": {"agree": 1, "disagree": 0}, "mean_difference": 0.455, "mean_absolute_difference_as_percent_of_the_mean_size": 38.6, "mean_absolute_difference_in_changes_between_members_as_percent_of_their_mean_size": 70.0}, "ωB97M-V on a cluster against r²SCAN+rVV10": {"on_each_member's_sign": {"agree": 2, "disagree": 0}, "on_each_pair's_order": {"agree": 1, "disagree": 0}, "mean_difference": 0.17, "mean_absolute_difference_as_percent_of_the_mean_size": 14.4, "mean_absolute_difference_in_changes_between_members_as_percent_of_their_mean_size": 40.0}}}, {"quantity": "the adsorption energy, in eV", "methods_and_checks": ["Plane-wave PAW DFT on slabs in VASP 6.6.1, with no zero-point terms. A learned potential proposed the structures, r²SCAN+rVV10 converged them, and any other method is a single point on those. This sort of step missed our check against measurements. Against 4 measured apparent activation energies, of silanes with silica's OH and of water with Al–CH₃, with zero-point terms added, r²SCAN+rVV10 was off by 0.27 eV on average (31% of their mean size), and too low in 2. On the same structures the error was 0.26 eV (30%) in HSE06-D3(BJ), 0.28 eV (33%) in rev-vdW-DF2, 0.48 eV (56%) in RPBE. Of 5 differences over 0.3 eV between those cases, r²SCAN+rVV10 had the right sign in 3, and was off by 0.45 eV (55%) on average. One reference was measured in supercritical CO₂, and one is our slope through two measured rates. No barrier of a metal precursor, or on a nitride, was checked. As a rough test of energies, one molecule's ligand exchanges in r²SCAN+rVV10 released this share of a whole cycle's measured heat, which includes the film's condensation: 72% for Al₂O₃. These checks, and any counts of repeated searches, are from calculations in our DFT code, another code. On our DFT code's structures for 81 cases, VASP's barriers and energies differed from that code's by a mean 0.016 eV in r²SCAN+rVV10 (1.4% of their mean size), by 0.009 eV or less in HSE06-D3(BJ) and RPBE (under 1%), and by 0.031 eV in rev-vdW-DF2 (3%). In the 38 quickest of 64 cases that were repeated whole, r²SCAN+rVV10's values differed by a median 0.013 eV (1%). But three of those searches ended with another path or site, and had values up to fourfold, or 1.5 eV, apart. RPBE has no dispersion term, so can put a state that dispersion binds, as it does a large adsorbed molecule, far too high. The methods' agreement is therefore also counted without it. A value “on a cluster” is a hybrid's on the slab, corrected to the named method on a cluster that is cut from it, and so isn't independent of that hybrid's."], "members": [{"member": "SiH₂(NMe₂)₂", "r²SCAN+rVV10": -0.28, "CCSD(T) on a cluster": -0.27, "HSE06-D3(BJ)": -0.29, "rev-vdW-DF2": -0.27, "RPBE": -0.07, "ωB97M-V on a cluster": -0.27}, {"member": "SiMe(NMe₂)₃", "r²SCAN+rVV10": -0.44, "CCSD(T) on a cluster": -0.39, "HSE06-D3(BJ)": -0.39, "rev-vdW-DF2": -0.4, "RPBE": -0.03, "ωB97M-V on a cluster": -0.39}], "agreement": {"margin": 0.03, "all methods but CCSD(T) on a cluster and RPBE and ωB97M-V on a cluster": {"on_each_member's_sign": {"agree": 2, "disagree": 0}, "on_each_pair's_order": {"agree": 1, "disagree": 0}}, "all methods": {"on_each_member's_sign": {"agree": 1, "disagree": 0, "too_close_to_tell": 1}, "on_each_pair's_order": {"agree": 0, "disagree": 1}}, "HSE06-D3(BJ) against r²SCAN+rVV10": {"on_each_member's_sign": {"agree": 2, "disagree": 0}, "on_each_pair's_order": {"agree": 1, "disagree": 0}, "mean_difference": 0.02, "mean_absolute_difference_as_percent_of_the_mean_size": 8.3, "mean_absolute_difference_in_changes_between_members_as_percent_of_their_mean_size": 37.5}, "rev-vdW-DF2 against r²SCAN+rVV10": {"on_each_member's_sign": {"agree": 2, "disagree": 0}, "on_each_pair's_order": {"agree": 1, "disagree": 0}, "mean_difference": 0.025, "mean_absolute_difference_as_percent_of_the_mean_size": 6.9, "mean_absolute_difference_in_changes_between_members_as_percent_of_their_mean_size": 18.7}, "CCSD(T) on a cluster against r²SCAN+rVV10": {"on_each_member's_sign": {"agree": 2, "disagree": 0}, "on_each_pair's_order": {"agree": 1, "disagree": 0}, "mean_difference": 0.03, "mean_absolute_difference_as_percent_of_the_mean_size": 8.3, "mean_absolute_difference_in_changes_between_members_as_percent_of_their_mean_size": 25.0}, "RPBE against r²SCAN+rVV10": {"on_each_member's_sign": {"agree": 1, "disagree": 0, "too_close_to_tell": 1}, "on_each_pair's_order": {"agree": 0, "disagree": 1}, "mean_difference": 0.31, "mean_absolute_difference_as_percent_of_the_mean_size": 86.1, "mean_absolute_difference_in_changes_between_members_as_percent_of_their_mean_size": 125.0}, "ωB97M-V on a cluster against r²SCAN+rVV10": {"on_each_member's_sign": {"agree": 2, "disagree": 0}, "on_each_pair's_order": {"agree": 1, "disagree": 0}, "mean_difference": 0.03, "mean_absolute_difference_as_percent_of_the_mean_size": 8.3, "mean_absolute_difference_in_changes_between_members_as_percent_of_their_mean_size": 25.0}}}, {"quantity": "the reaction energy, in eV", "methods_and_checks": ["Plane-wave PAW DFT on slabs in VASP 6.6.1, with no zero-point terms. A learned potential proposed the structures, r²SCAN+rVV10 converged them, and any other method is a single point on those. This sort of step missed our check against measurements. Against 4 measured apparent activation energies, of silanes with silica's OH and of water with Al–CH₃, with zero-point terms added, r²SCAN+rVV10 was off by 0.27 eV on average (31% of their mean size), and too low in 2. On the same structures the error was 0.26 eV (30%) in HSE06-D3(BJ), 0.28 eV (33%) in rev-vdW-DF2, 0.48 eV (56%) in RPBE. Of 5 differences over 0.3 eV between those cases, r²SCAN+rVV10 had the right sign in 3, and was off by 0.45 eV (55%) on average. One reference was measured in supercritical CO₂, and one is our slope through two measured rates. No barrier of a metal precursor, or on a nitride, was checked. As a rough test of energies, one molecule's ligand exchanges in r²SCAN+rVV10 released this share of a whole cycle's measured heat, which includes the film's condensation: 72% for Al₂O₃. These checks, and any counts of repeated searches, are from calculations in our DFT code, another code. On our DFT code's structures for 81 cases, VASP's barriers and energies differed from that code's by a mean 0.016 eV in r²SCAN+rVV10 (1.4% of their mean size), by 0.009 eV or less in HSE06-D3(BJ) and RPBE (under 1%), and by 0.031 eV in rev-vdW-DF2 (3%). In the 38 quickest of 64 cases that were repeated whole, r²SCAN+rVV10's values differed by a median 0.013 eV (1%). But three of those searches ended with another path or site, and had values up to fourfold, or 1.5 eV, apart. RPBE has no dispersion term, so can put a state that dispersion binds, as it does a large adsorbed molecule, far too high. The methods' agreement is therefore also counted without it. A value “on a cluster” is a hybrid's on the slab, corrected to the named method on a cluster that is cut from it, and so isn't independent of that hybrid's."], "members": [{"member": "SiH₂(NMe₂)₂", "r²SCAN+rVV10": 0.12, "CCSD(T) on a cluster": 0.13, "HSE06-D3(BJ)": 0.12, "rev-vdW-DF2": 0.13, "RPBE": -0.18, "ωB97M-V on a cluster": 0.12}, {"member": "SiMe(NMe₂)₃", "r²SCAN+rVV10": 0.04, "CCSD(T) on a cluster": 0.03, "HSE06-D3(BJ)": 0.02, "rev-vdW-DF2": 0.03, "RPBE": -0.44, "ωB97M-V on a cluster": 0.03}], "agreement": {"margin": 0.03, "all methods but CCSD(T) on a cluster and RPBE and ωB97M-V on a cluster": {"on_each_member's_sign": {"agree": 1, "disagree": 0, "too_close_to_tell": 1}, "on_each_pair's_order": {"agree": 1, "disagree": 0}}, "all methods": {"on_each_member's_sign": {"agree": 0, "disagree": 2}, "on_each_pair's_order": {"agree": 1, "disagree": 0}}, "HSE06-D3(BJ) against r²SCAN+rVV10": {"on_each_member's_sign": {"agree": 1, "disagree": 0, "too_close_to_tell": 1}, "on_each_pair's_order": {"agree": 1, "disagree": 0}, "mean_difference": -0.01, "mean_absolute_difference_as_percent_of_the_mean_size": 12.5, "mean_absolute_difference_in_changes_between_members_as_percent_of_their_mean_size": 25.0}, "rev-vdW-DF2 against r²SCAN+rVV10": {"on_each_member's_sign": {"agree": 1, "disagree": 0, "too_close_to_tell": 1}, "on_each_pair's_order": {"agree": 1, "disagree": 0}, "mean_difference": 0.0, "mean_absolute_difference_as_percent_of_the_mean_size": 12.5, "mean_absolute_difference_in_changes_between_members_as_percent_of_their_mean_size": 25.0}, "CCSD(T) on a cluster against r²SCAN+rVV10": {"on_each_member's_sign": {"agree": 1, "disagree": 0, "too_close_to_tell": 1}, "on_each_pair's_order": {"agree": 1, "disagree": 0}, "mean_difference": 0.0, "mean_absolute_difference_as_percent_of_the_mean_size": 12.5, "mean_absolute_difference_in_changes_between_members_as_percent_of_their_mean_size": 25.0}, "RPBE against r²SCAN+rVV10": {"on_each_member's_sign": {"agree": 0, "disagree": 2}, "on_each_pair's_order": {"agree": 1, "disagree": 0}, "mean_difference": -0.39, "mean_absolute_difference_as_percent_of_the_mean_size": 487.5, "mean_absolute_difference_in_changes_between_members_as_percent_of_their_mean_size": 225.0}, "ωB97M-V on a cluster against r²SCAN+rVV10": {"on_each_member's_sign": {"agree": 1, "disagree": 0, "too_close_to_tell": 1}, "on_each_pair's_order": {"agree": 1, "disagree": 0}, "mean_difference": -0.005, "mean_absolute_difference_as_percent_of_the_mean_size": 6.3, "mean_absolute_difference_in_changes_between_members_as_percent_of_their_mean_size": 12.5}}}]}